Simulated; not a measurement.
{"formula": "BaCu2Zn3", "space_group": "P6/mmm", "property": "optical response and colour of a metal", "method": {"name": "r²SCAN", "program": "dft", "known_error": "In our tests on 21 metals, its reflectance near 633 nm missed the measured one by 4 percentage points in the median, but by 19 to 28 in copper, TiN and AuAl₂, and in an earlier test by 38 in VN."}, "notes": ["The spectrum is that of independent particles, without local fields or spin–orbit coupling. The free electrons' damping isn't calculated, but taken as 0.1 eV. The transitions between bands are smeared by 0.1 eV, and their lifetimes, which would smooth peaks and dips, are left out.", "A reflectance is a flat surface's at normal incidence, and the colour is that of its mirror reflection in daylight. They and ε are means over polarisations. The film is free-standing and has that mean ε, and the sunlight is AM1.5G. The sphere is far smaller than the wavelength, and a value for a range is a mean over photon energy. The dip is the lowest clear local minimum from 390 to 750 nm, and its place is only rough.", "r²SCAN puts the filled d bands of Cu too high, so any transitions from them begin too low, in a true metal by some tenths of an eV.", "The lowest plasmon is taken as the first energy at which ε₁ rises through zero with an ε₂ under 2, or under 5 if that zero is sharp. The strongest peak of energy loss can lie far higher. Over 8 eV ε₁ often grazes zero, so the plasmon can be many eV wide, and another zero could have counted. Its energy hasn't been tested against measurement."], "caution": "The crystal's structure or ground state is in some doubt; see the notes after the results.", "values": {"unscreened_plasma_energy_of_free_electrons_eV": 5.72, "least_unscreened_plasma_energy_over_polarisations_eV": 4.73, "polarisation_of_plasmon_and_onset": "along c", "lowest_plasmon_eV": 10.35, "interband_onset_eV": null, "reflectance_percent": {"450 nm": 63, "550 nm": 63, "633 nm": 69, "650 nm": 69}, "permittivity_at_633_nm": {"ε1": -11, "ε2": 14}, "dip_in_reflectance": {"wavelength_nm": 550, "reflectance_percent": 63}, "interband_ε2": {"0.5 eV": 73, "0.75 eV": 42, "1 eV": 35, "1.25 eV": 28, "1.5 eV": 15, "2 eV": 14, "3 eV": 6.9, "5 eV": 4.5}, "plasmonic_quality_−ε1/ε2_at_633_nm": 0.76, "colour_CIELAB": {"L*": 85, "a*": 0, "b*": 2, "C*": 2}, "sunlight_absorbed_by_an_opaque_piece_percent": 28, "daylight_through_a_10_nm_film_percent": 29, "width_of_hyperbolic_range_eV": 0.0, "absorption_of_a_small_sphere_in_water_um2_per_um3": {"400 to 700 nm": 23, "700 to 1350 nm": 3.6}, "mean_interband_ε2_from_800_to_2500_nm": 35}, "structure": {"cell": {"a": 5.619, "c": 4.057}, "sites": [["Ba", "1a", 0, 0, 0], ["Cu", "2c", "1/3", "2/3", 0], ["Zn", "3g", 0.5, 0, 0.5]], "relaxed_in": "r²SCAN", "starting_structure": "a calculated one from the Alexandria database"}, "ground_state": {"method": "r²SCAN", "program": "dft", "energy_above_hull_meV_per_atom": 86, "magnetic_order": "none"}, "notes_on_the_results": {"notes": ["The free electrons' plasma energy is 5.72 eV (4.7 across c and 7.3 along c). The plasmon is given for light polarised along c, where the crystal conducts best. With the transitions between bands, the lowest plasmon lies at 10.35 eV, where that polarisation's ε₁ rises through zero and ε₂, with the free electrons' part, is 1.0.", "For light polarised along c, the ε₂ of the transitions between bands is already over 1 at 0.3 eV, the lowest energy that is looked at, so no onset is given. A clear window, in which it stays under 1 just above the plasmon, is looked for only where the plasmon lies under 5 eV.", "At 633 nm, by axis, ε is −9.6 + 17i across c and −14 + 8.5i along c. Depending on the polarisation, it reflects 64% across c and 77% along c, a contrast of 13 points.", "The absorption of a small sphere of it in water has no strong, clear peak between 0.5 and 5 eV, but rises to 110 μm² per μm³ by 5 eV. The sphere's plasmon needs ε₁ near −3.5 and a small ε₂.", "The remaining notes are on the crystal's structure and ground state.", "The crystal lies 86 meV per atom above another structure of this formula, one from Alexandria in space group Cmcm."]}, "run_times": {"this_property": ["r²SCAN single point with independent-particle optics (6 atoms, 704 k-points, 82 bands, k·p interpolation between the k-points): 47 s on 4 vCPUs (AMD EPYC)."]}}